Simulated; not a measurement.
{"formula": "Y3Cu4Ga4", "space_group": "Immm", "property": "optical response and colour of a metal", "method": {"name": "r²SCAN", "program": "dft", "known_error": "In our tests on 21 metals, its reflectance near 633 nm missed the measured one by 4 percentage points in the median, but by 19 to 28 in copper, TiN and AuAl₂, and in an earlier test by 38 in VN."}, "notes": ["The spectrum is that of independent particles, without local fields or spin–orbit coupling. The free electrons' damping isn't calculated, but taken as 0.1 eV. The transitions between bands are smeared by 0.1 eV, and their lifetimes, which would smooth peaks and dips, are left out.", "A reflectance is a flat surface's at normal incidence, and the colour is that of its mirror reflection in daylight. They and ε are means over polarisations. The film is free-standing and has that mean ε, and the sunlight is AM1.5G. The sphere is far smaller than the wavelength, and a value for a range is a mean over photon energy.", "r²SCAN puts the filled d bands of Cu too high, so any transitions from them begin too low, in a true metal by some tenths of an eV.", "The lowest plasmon is taken as the first energy at which ε₁ rises through zero with an ε₂ under 2, or under 5 if that zero is sharp. The strongest peak of energy loss can lie far higher. Over 8 eV ε₁ often grazes zero, so the plasmon can be many eV wide, and another zero could have counted. Its energy hasn't been tested against measurement."], "values": {"unscreened_plasma_energy_of_free_electrons_eV": 3.84, "least_unscreened_plasma_energy_over_polarisations_eV": 3.72, "polarisation_of_plasmon_and_onset": "none, as they are those of the mean ε", "lowest_plasmon_eV": 14.05, "interband_onset_eV": null, "reflectance_percent": {"450 nm": 45, "550 nm": 45, "633 nm": 51, "650 nm": 54}, "permittivity_at_633_nm": {"ε1": -3.1, "ε2": 12}, "interband_ε2": {"0.5 eV": 70, "0.75 eV": 37, "1 eV": 24, "1.25 eV": 21, "1.5 eV": 19, "2 eV": 11, "3 eV": 12, "5 eV": 9.3}, "plasmonic_quality_−ε1/ε2_at_633_nm": 0.26, "colour_CIELAB": {"L*": 73, "a*": 3, "b*": 0, "C*": 3}, "sunlight_absorbed_by_an_opaque_piece_percent": 42, "daylight_through_a_10_nm_film_percent": 35, "width_of_hyperbolic_range_eV": 0.0, "absorption_of_a_small_sphere_in_water_um2_per_um3": {"400 to 700 nm": 20, "700 to 1350 nm": 6.8}, "mean_interband_ε2_from_800_to_2500_nm": 30}, "structure": {"cell": {"a": 4.236, "b": 6.718, "c": 13.851}, "sites": [["Y", "2a", 0, 0, 0], ["Y", "4j", 0.5, 0, 0.37], ["Cu", "8l", 0, 0.3156, 0.3305], ["Ga", "4h", 0, 0.1865, 0.5], ["Ga", "4i", 0, 0, 0.2187]], "relaxed_in": "r²SCAN", "starting_structure": "a calculated one from the Alexandria database"}, "ground_state": {"method": "r²SCAN", "program": "dft", "energy_above_hull_meV_per_atom": 42, "magnetic_order": "none"}, "notes_on_the_results": {"notes": ["The free electrons' plasma energy is 3.84 eV (4.1 along a, 3.7 along b and 3.7 along c). The mean ε₁ first rises through zero at 2.13 eV, but with an ε₂ of 12 that is too damped to count as a plasmon. The lowest zero that is sharp, or has little loss, is the plasmon at 14.05 eV.", "The mean ε₂ of the transitions between bands is already over 1 at 0.3 eV, the lowest energy that is looked at, so no onset is given. A clear window, in which it stays under 1 just above the plasmon, is looked for only where the plasmon lies under 5 eV.", "At 633 nm, depending on the polarisation, it reflects 51% along a, 49% along b and 54% along c, a contrast of 5 points.", "The absorption of a small sphere of it in water has no strong, clear peak between 0.5 and 5 eV, but rises to 55 μm² per μm³ by 5 eV. The sphere's plasmon needs ε₁ near −3.5 and a small ε₂.", "From 2.08 eV to 4.10 eV, ε₁ is negative for one polarisation and positive for another, and that is the widest of several such stretches. But to count as hyperbolic it has to be larger in size than ε₂ in both, and no such range is 0.05 eV wide. Within that stretch it comes nearest at 2.48 eV, where ε is 0.49 + 10i along a, 3.8 + 12i along b and −4.1 + 15i along c."]}, "run_times": {"this_property": ["r²SCAN single point with independent-particle optics (11 atoms, 320 k-points, 160-point k-mesh for the optics, 156 bands, k·p interpolation between the k-points): 2.2 min on 4 vCPUs (AMD EPYC)."]}}